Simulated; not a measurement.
{"material": "amorphous SiO₂/largely crystalline HfO₂ with an oxide layer of 75% Pb and 25% Sc", "family": "dipole layers between amorphous silica and largely crystalline hafnia", "design": {"dopant": "Sc", "codopant": "Pb", "share": 75}, "added_cations_1e14_per_cm2": {"Pb": 5.44, "Sc": 1.81}, "method": "Learned potentials made this structure. NEP89 quenched the two films, and PET-MAD relaxed them, and then, with every mass set to 25 u, melted the middle of the stack at 5000 K, held it at 3200 K for 4.5 ps, cooled it to 1400 K in 9 ps and then to 100 K, and relaxed it. r²SCAN at 500 eV (PAW, Γ point, dipole correction) then relaxed it for up to 12 steps, towards 0.12 eV/Å. Atoms tagged 0 stayed where the potentials put them, and those tagged 2 moved as one body. The undoped stacks' and crystalline oxides' values were calculated beforehand in the DFT code, with the same PAW files. A threshold shift is the vacuum step of a blank, which is the same stack with a layer of HfO₂, less this stack's.", "check_against_measurements": "This method missed its check: for six elements, differences between mean shifts were 0.32 V off, where 0.25 was allowed and predicting no change gives 0.44. That supports a large change's direction, and not its size. The other quantities are unchecked. No measured shift was compared for Pb. Measured with Sc alone, in other stacks: −0.05 V for a whole film of its oxide, with fixed charge taken out (Adachi et al., ECS Transactions 11(4), 157, 2007).", "limits": "There is no silicon channel, gate metal or fixed charge, and the layer was put at the interface by hand. The potentials have no explicit long-range electrostatics. PET-MAD's energies favour large dipoles more than r²SCAN's do, so it probably exaggerates differences between layers. The slab's free faces can set its gap. The melt's height is fixed by an assumed volume for each oxide, which the added thickness mostly repeats.", "note": "This is one small glass. Its step scatters from glass to glass by 0.6 to 1.2 V, depending on the layer, so only the mean of many is a prediction. A state's shares are as the DFT code divides it among the atoms, and another division would give other shares.", "zero_of_the_shifts": "The blank only adds HfO₂ to HfO₂, which should shift nothing, yet its vacuum step lies 0.26 ± 0.05 V from that of the stack with no layer, for an unknown cause. So the zero of these shifts is unsure by about that much, and those from the blank were mostly more negative than the measured ones.", "threshold_shift_of_all_cells_V": {"mean": -0.781, "standard_error": 0.069, "cells": 127, "mean_from_the_stack_with_no_layer": -0.507}, "r2SCAN": {"vacuum_step_hafnia_less_silica_eV": -0.026, "slab_gap_eV": 2.925, "highest_filled_state_shares": {"O": 0.7, "Si": 0.02, "Hf": 0.01, "Pb": 0.26, "Sc": 0.01}, "lowest_empty_state_shares": {"O": 0.36, "Si": 0.02, "Hf": 0.04, "Pb": 0.58, "Sc": 0.0}, "threshold_shift_V": -1.144, "largest_force_left_eV_per_angstrom": 0.077, "dopants": {"Pb": {"effective_coordination_number": 3.24, "oxygen_bond_angstrom": 2.305, "share_of_its_oxygens_on_Si": 0.28, "share_of_its_oxygens_on_Hf": 0.67}, "Sc": {"effective_coordination_number": 5.26, "oxygen_bond_angstrom": 2.077, "share_of_its_oxygens_on_Si": 0.0, "share_of_its_oxygens_on_Hf": 0.91}}, "Si_O_Si_bridges": 44, "oxygens_on_one_Si": 7, "O_O_bonds": 0}, "structure_from_the_learned_potentials": {"cell_angstrom": [10.5, 10.5, 29.0], "elements": "O O O O O Si Si O O O O O O O Si O O Si O O O Si Si Si Si O O Si O O O Si O Si O O O O O O O Si O O O Si O Si O O Si Si O O Si O Si O O Si Si O O O Si O Si O O Si O Si Hf Hf Hf Hf Hf O O O O Hf O O Hf O Hf Hf Hf O O O O Hf O Hf O O O O O O O O O O O O O O O Hf Hf O Hf O Hf O O O Hf O Hf O O O O Hf O Hf O Hf Hf Hf O O O O O O O O O Hf O O O Pb Pb O Pb Sc Pb O Pb Pb O Sc O O O", "tags": "11101111001111100001111010001011000001101101100001000001001011000110000121212121212221212211122211122221221121121221221211112211111121221221221111111111111111111", "positions_angstrom": [[5.666, 0.203, 10.638], [2.224, 7.896, 10.489], [2.041, 4.579, 9.963], [6.349, 4.383, 5.602], [6.872, 9.145, 8.785], [1.638, 8.161, 12.016], [1.801, 3.794, 11.406], [6.032, 7.444, 11.913], [3.03, 7.819, 5.954], [0.044, 4.913, 8.332], [0.06, 0.558, 9.346], [7.241, 5.07, 11.328], [7.95, 0.931, 9.291], [4.933, 5.146, 10.787], [2.937, 1.294, 10.747], [4.617, 9.996, 6.123], [5.6, 1.878, 5.608], [1.66, 4.864, 8.389], [2.139, 3.711, 7.356], [2.814, 8.63, 13.036], [8.444, 9.048, 12.646], [6.032, 3.98, 11.145], [2.468, 8.979, 9.299], [7.954, 4.515, 5.866], [6.152, 6.279, 10.848], [3.749, 8.804, 8.303], [10.024, 2.492, 7.288], [2.183, 3.877, 5.735], [6.235, 2.956, 9.91], [4.959, 3.397, 7.681], [1.628, 2.204, 11.005], [9.342, 1.391, 9.999], [3.728, 3.622, 5.306], [8.817, 10.15, 6.002], [9.662, 0.844, 5.271], [1.021, 2.878, 5.14], [1.15, 9.013, 8.301], [5.701, 3.156, 12.509], [6.464, 6.645, 9.307], [2.187, 6.271, 7.793], [0.579, 4.234, 12.322], [4.186, 2.687, 13.017], [5.723, 0.973, 8.081], [9.443, 8.882, 10.076], [2.69, 10.337, 10.163], [6.803, 7.678, 8.153], [1.872, 5.429, 5.327], [10.202, 9.527, 8.785], [5.679, 7.827, 6.984], [0.855, 6.92, 12.651], [5.149, 3.364, 6.054], [10.038, 2.383, 5.66], [9.385, 9.998, 7.504], [8.171, 4.303, 7.482], [5.798, 0.552, 6.499], [3.754, 2.112, 9.601], [9.48, 3.697, 8.23], [8.848, 3.365, 5.12], [9.238, 0.768, 11.505], [4.233, 8.568, 6.789], [6.633, 0.054, 9.447], [9.363, 2.999, 9.706], [7.244, 10.468, 6.119], [8.555, 5.945, 5.35], [9.135, 7.288, 6.069], [3.726, 1.318, 12.206], [5.134, 2.39, 8.892], [8.223, 7.359, 7.428], [0.26, 7.228, 6.247], [1.817, 6.752, 6.282], [8.934, 8.699, 5.267], [9.501, 9.618, 11.623], [1.003, 1.32, 23.444], [4.89, 2.683, 16.711], [3.598, 3.07, 22.359], [1.364, 6.19, 16.762], [8.846, 6.57, 22.336], [4.372, 2.44, 14.599], [2.481, 4.818, 22.063], [3.618, 8.459, 18.373], [7.726, 4.821, 22.051], [0.062, 5.486, 13.853], [4.968, 3.074, 23.832], [7.41, 10.064, 23.869], [6.262, 1.318, 23.455], [6.307, 10.098, 20.055], [3.598, 6.572, 22.356], [7.772, 2.941, 18.328], [8.844, 10.07, 22.335], [2.155, 3.067, 23.88], [3.108, 10.051, 16.38], [0.981, 2.985, 20.073], [1.275, 4.846, 18.356], [6.263, 4.82, 23.452], [10.213, 3.069, 23.811], [1.007, 4.817, 23.446], [5.673, 8.453, 14.851], [3.848, 3.144, 20.23], [6.12, 8.775, 17.826], [5.008, 1.326, 21.874], [5.008, 8.32, 21.872], [7.412, 6.57, 23.867], [2.153, 6.57, 23.873], [3.79, 10.265, 20.175], [7.727, 8.319, 22.048], [10.255, 1.323, 21.854], [9.019, 2.978, 20.136], [4.942, 4.28, 17.897], [10.256, 8.324, 21.856], [2.983, 3.336, 16.678], [8.77, 8.519, 18.171], [6.264, 8.317, 23.451], [5.172, 4.922, 19.781], [7.411, 3.071, 23.869], [1.007, 8.321, 23.443], [3.95, 6.513, 20.255], [3.596, 10.073, 22.355], [4.967, 10.073, 23.827], [9.019, 10.113, 20.169], [2.152, 10.07, 23.876], [2.666, 10.296, 18.393], [0.803, 7.51, 18.164], [5.199, 1.404, 19.811], [1.304, 1.447, 18.046], [10.214, 6.571, 23.81], [4.967, 6.571, 23.832], [6.907, 3.221, 16.348], [5.082, 8.264, 19.675], [8.857, 4.636, 18.162], [10.213, 8.323, 19.581], [1.037, 4.554, 15.321], [10.235, 4.653, 19.686], [8.844, 3.07, 22.336], [10.431, 1.277, 19.654], [2.48, 1.322, 22.061], [10.255, 4.818, 21.858], [8.935, 1.273, 18.16], [2.482, 8.323, 22.062], [5.006, 4.824, 21.873], [6.424, 3.164, 19.828], [10.211, 10.076, 23.809], [7.726, 1.319, 22.057], [0.57, 9.421, 12.025], [7.586, 10.119, 18.557], [1.024, 9.955, 19.585], [9.453, 6.517, 20.2], [3.122, 3.79, 12.448], [1.57, 2.414, 15.44], [4.987, 9.464, 12.77], [3.908, 1.502, 18.218], [7.615, 6.692, 17.477], [4.431, 8.513, 16.421], [7.449, 7.436, 13.832], [8.713, 4.871, 14.119], [7.859, 2.941, 14.311], [1.469, 8.905, 14.991], [2.858, 7.228, 15.98], [2.42, 3.128, 18.685], [6.34, 6.545, 19.366], [0.069, 6.916, 15.408], [6.347, 1.309, 17.997]]}, "structure_after_r2SCAN": {"cell_angstrom": [10.5, 10.5, 29.0], "elements": "O O O O O Si Si O O O O O O O Si O O Si O O O Si Si Si Si O O Si O O O Si O Si O O O O O O O Si O O O Si O Si O O Si Si O O Si O Si O O Si Si O O O Si O Si O O Si O Si Hf Hf Hf Hf Hf O O O O Hf O O Hf O Hf Hf Hf O O O O Hf O Hf O O O O O O O O O O O O O O O Hf Hf O Hf O Hf O O O Hf O Hf O O O O Hf O Hf O Hf Hf Hf O O O O O O O O O Hf O O O Pb Pb O Pb Sc Pb O Pb Pb O Sc O O O", "tags": "11101111001111100001111010001011000001101101100001000001001011000110000121212121212221212211122211122221221121121221221211112211111121221221221111111111111111111", "positions_angstrom": [[5.714, 0.26, 10.642], [2.2, 7.829, 10.436], [2.078, 4.566, 9.934], [6.349, 4.383, 5.602], [6.853, 9.13, 8.812], [1.553, 8.059, 11.949], [1.805, 3.744, 11.345], [6.101, 7.448, 11.786], [3.03, 7.819, 5.954], [0.044, 4.913, 8.332], [0.074, 0.562, 9.319], [7.268, 5.044, 11.249], [7.981, 0.922, 9.252], [4.946, 5.134, 10.746], [2.914, 1.26, 10.673], [4.617, 9.996, 6.123], [5.6, 1.878, 5.608], [1.66, 4.864, 8.389], [2.139, 3.711, 7.356], [2.731, 8.416, 13.001], [8.442, 9.103, 12.617], [6.05, 3.968, 11.082], [2.46, 8.938, 9.287], [7.954, 4.515, 5.866], [6.181, 6.244, 10.777], [3.749, 8.804, 8.303], [10.024, 2.492, 7.288], [2.183, 3.877, 5.735], [6.261, 2.95, 9.851], [4.959, 3.397, 7.681], [1.608, 2.17, 10.9], [9.363, 1.396, 9.978], [3.728, 3.622, 5.306], [8.817, 10.15, 6.002], [9.662, 0.844, 5.271], [1.021, 2.878, 5.14], [1.15, 9.013, 8.301], [5.703, 3.118, 12.41], [6.469, 6.576, 9.229], [2.187, 6.271, 7.793], [0.55, 4.149, 12.207], [4.198, 2.615, 12.902], [5.723, 0.973, 8.081], [9.426, 8.895, 10.062], [2.692, 10.287, 10.141], [6.803, 7.678, 8.153], [1.872, 5.429, 5.327], [10.202, 9.527, 8.785], [5.679, 7.827, 6.984], [0.642, 6.855, 12.462], [5.149, 3.364, 6.054], [10.038, 2.383, 5.66], [9.385, 9.998, 7.504], [8.171, 4.303, 7.482], [5.798, 0.552, 6.499], [3.744, 2.079, 9.542], [9.48, 3.697, 8.23], [8.848, 3.365, 5.12], [9.274, 0.787, 11.482], [4.233, 8.568, 6.789], [6.659, 0.061, 9.45], [9.36, 3.002, 9.7], [7.244, 10.468, 6.119], [8.555, 5.945, 5.35], [9.135, 7.288, 6.069], [3.7, 1.266, 12.112], [5.135, 2.374, 8.877], [8.223, 7.359, 7.428], [0.26, 7.228, 6.247], [1.817, 6.752, 6.282], [8.934, 8.699, 5.267], [9.518, 9.633, 11.601], [1.107, 1.156, 23.09], [4.932, 2.555, 16.436], [3.702, 2.906, 22.005], [1.438, 6.025, 16.505], [8.95, 6.406, 21.982], [4.46, 2.259, 14.432], [2.585, 4.655, 21.709], [3.708, 8.312, 18.065], [7.83, 4.657, 21.697], [-0.032, 5.376, 13.718], [5.072, 2.91, 23.478], [7.514, 9.901, 23.515], [6.366, 1.155, 23.101], [6.406, 9.925, 19.714], [3.702, 6.408, 22.002], [7.868, 2.766, 17.981], [8.948, 9.906, 21.981], [2.259, 2.904, 23.526], [3.16, 9.884, 16.078], [1.057, 2.816, 19.74], [1.382, 4.734, 18.112], [6.367, 4.656, 23.098], [10.317, 2.906, 23.457], [1.111, 4.654, 23.092], [5.713, 8.404, 14.567], [3.949, 2.981, 19.894], [6.204, 8.6, 17.48], [5.112, 1.162, 21.52], [5.112, 8.156, 21.518], [7.516, 6.406, 23.513], [2.257, 6.407, 23.519], [3.881, 10.121, 19.834], [7.831, 8.156, 21.694], [10.359, 1.16, 21.5], [9.096, 2.805, 19.781], [4.952, 4.189, 17.566], [10.36, 8.16, 21.502], [3.006, 3.208, 16.374], [8.865, 8.355, 17.815], [6.368, 8.154, 23.097], [5.268, 4.776, 19.437], [7.515, 2.907, 23.515], [1.111, 8.157, 23.089], [4.05, 6.358, 19.899], [3.7, 9.909, 22.001], [5.071, 9.909, 23.473], [9.1, 9.957, 19.81], [2.256, 9.907, 23.522], [2.742, 10.132, 18.097], [0.948, 7.431, 17.85], [5.292, 1.237, 19.473], [1.366, 1.31, 17.687], [10.318, 6.407, 23.456], [5.071, 6.408, 23.478], [6.95, 3.098, 16.064], [5.2, 8.085, 19.335], [8.967, 4.457, 17.797], [10.294, 8.178, 19.243], [0.986, 4.398, 15.123], [10.311, 4.49, 19.362], [8.948, 2.907, 21.982], [10.498, 1.122, 19.303], [2.584, 1.159, 21.707], [10.359, 4.655, 21.504], [9.023, 1.102, 17.782], [2.586, 8.16, 21.708], [5.11, 4.661, 21.519], [6.508, 3.009, 19.451], [10.315, 9.912, 23.455], [7.83, 1.156, 21.704], [0.588, 9.408, 11.967], [7.66, 9.945, 18.199], [1.103, 9.826, 19.263], [9.536, 6.36, 19.83], [3.128, 3.729, 12.375], [1.467, 2.222, 15.326], [4.881, 9.341, 12.636], [3.976, 1.349, 17.891], [7.751, 6.488, 17.135], [4.458, 8.336, 16.135], [7.515, 7.412, 13.691], [8.645, 4.724, 13.942], [7.887, 2.757, 14.072], [1.41, 8.8, 14.901], [2.904, 7.051, 15.683], [2.509, 2.996, 18.393], [6.46, 6.38, 19.034], [0.033, 6.768, 15.266], [6.432, 1.136, 17.66]]}, "run_times": ["melt and quench of 2 cells with the learned potential PET-MAD, 64 runs (161 atoms): 2,574 to 8,389 s each on 4 vCPUs (AMD EPYC, Intel Xeon).", "r²SCAN relaxation, 128 runs (161 atoms): 114 to 1,259 s each on 16 vCPUs (AMD EPYC, Intel Xeon).", "HSE06 single point, 4 runs (161 atoms): 429 to 962 s each on 16 vCPUs (AMD EPYC, Intel Xeon)."]}